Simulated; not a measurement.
{"formula": "RuGa3", "space_group": "P4_2/mnm", "property": "Seebeck coefficient against doping and temperature", "of": {"carriers": "electrons"}, "method": {"name": "Boltzmann equation at a constant relaxation time, on r²SCAN's bands with spin–orbit coupling", "program": "The DFT code and BoltzTraP2 26.3.1", "known_error": "In our tests on 18 doped crystals with gaps under 1 eV in r²SCAN, it missed 76 measured coefficients by 24 μV/K in the median, and nine in ten by under 100."}, "notes": ["BoltzTraP2 interpolated the bands from 204 k-points that symmetry leaves distinct, and misses further points near the edges by about 2 meV.", "In an intermetallic compound of a transition metal, HSE06 can make the gap far too wide.", "The undoped values hang on the gap, and the coefficient above all on the assumption that electrons and holes have the same relaxation time. At 300 K they hold only for a perfect crystal, since a real one's defects can outnumber so few carriers. At 300 K the coefficient can be tens of μV/K off, since the sums count no state over 18 kT from the Fermi level.", "Each mass is that of one parabolic band with as many electrons and the same conductivity or Seebeck coefficient. Those are of the electrons alone, and count the undoped crystal's own among them.", "The values without an axis are for grains of all orientations side by side.", "While one sign of carrier conducts, the coefficient depends on how the relaxation time changes with energy, and not on its length. The second set of values has scattering in proportion to the density of states, which in doped crystals missed measurements by more, nearly always falling short, and sometimes had the wrong sign.", "Doping only moves the Fermi level in the static crystal's bands, which is crude at 10²¹ per cm³. Phonon drag and polarons are left out, and whether the crystal can be so doped or so heated isn't calculated.", "The remaining notes are on the crystal's structure and ground state.", "In an intermetallic compound, boride, carbide or silicide of a transition metal, the gap in r²SCAN can be too wide as well as too narrow."], "caution": "Some of these results are doubtful; see the notes after them.", "structure": {"cell": {"a": 6.461, "c": 6.727}, "sites": [["Ru", "4f", 0.1598, 0.1598, 0], ["Ga", "4c", 0, 0.5, 0], ["Ga", "8j", 0.3455, 0.3455, 0.2655]], "relaxed_in": "r²SCAN", "starting_structure": "a measured one from the Crystallography Open Database"}, "values": {"net_doping_per_cm3": [1e+18, 1e+19, 1e+20, 1e+21], "seebeck_coefficient_microvolt_per_K": {"300 K": [-525, -330, -163, -92], "600 K": [-238, -477, -297, -149], "900 K": [215, -18, -346, -186]}, "seebeck_coefficient_with_scattering_by_density_of_states_microvolt_per_K": {"300 K": [-447, -252, -77, 18], "600 K": [21, -352, -176, -32], "900 K": [293, 181, -215, -90]}, "seebeck_coefficient_by_axis_microvolt_per_K": {"a": {"300 K": [-527, -332, -169, -96], "600 K": [-261, -482, -302, -148], "900 K": [206, -32, -346, -182]}, "c": {"300 K": [-523, -327, -156, -87], "600 K": [-208, -470, -292, -149], "900 K": [225, 0, -346, -191]}}, "conductivity_over_relaxation_time_1e18_per_ohm_m_s": {"300 K": [0.032, 0.32, 2.8, 16], "600 K": [0.033, 0.2, 1.8, 14], "900 K": [0.41, 0.36, 1.4, 11]}, "conductivity_over_relaxation_time_by_axis_1e18_per_ohm_m_s": {"a": {"300 K": [0.027, 0.27, 2.4, 15], "600 K": [0.028, 0.17, 1.6, 12], "900 K": [0.35, 0.31, 1.2, 10]}, "c": {"300 K": [0.042, 0.42, 3.6, 19], "600 K": [0.042, 0.24, 2.3, 16], "900 K": [0.54, 0.47, 1.7, 14]}}, "undoped_seebeck_coefficient_microvolt_per_K": {"300 K": 447, "600 K": 311, "900 K": 236}, "undoped_seebeck_coefficient_with_scattering_by_density_of_states_microvolt_per_K": {"300 K": 599, "600 K": 413, "900 K": 300}, "undoped_seebeck_coefficient_by_axis_microvolt_per_K": {"a": {"300 K": 441, "600 K": 292, "900 K": 229}, "c": {"300 K": 454, "600 K": 335, "900 K": 246}}, "undoped_conductivity_over_relaxation_time_1e18_per_ohm_m_s": {"300 K": 4.2e-05, "600 K": 0.035, "900 K": 0.43}, "undoped_conductivity_over_relaxation_time_by_axis_1e18_per_ohm_m_s": {"a": {"300 K": 3.5e-05, "600 K": 0.029, "900 K": 0.36}, "c": {"300 K": 5.6e-05, "600 K": 0.047, "900 K": 0.56}}, "undoped_carriers_of_each_sign_per_cm3": {"300 K": 380000000000000.0, "600 K": 4.4e+17, "900 K": 7.3e+18}, "fermi_level_above_the_conduction_band_bottom_eV": {"300 K": [-0.09, -0.03, 0.04, 0.16], "600 K": [-0.26, -0.15, -0.03, 0.12], "900 K": [-0.32, -0.28, -0.12, 0.07]}, "conductivity_mass_in_electron_masses": {"300 K": [0.87, 0.89, 1.0, 1.7], "600 K": [1.4, 1.5, 1.5, 2.1], "900 K": [2.1, 2.1, 2.1, 2.5]}, "seebeck_mass_in_electron_masses": {"300 K": [1.3, 1.3, 1.5, 3.3], "600 K": [2.2, 2.2, 2.3, 3.0], "900 K": [2.6, 2.6, 2.6, 2.8]}, "highest_power_factor_over_relaxation_time_1e10_W_per_m_K2_s": {"300 K": 14, "600 K": 30, "900 K": 39}, "doping_at_that_power_factor_per_cm3": {"300 K": 1e+21, "600 K": 1e+21, "900 K": 1e+21}, "seebeck_coefficient_at_that_power_factor_microvolt_per_K": {"300 K": -92, "600 K": -149, "900 K": -186}, "with_a_coefficient_of_at_least_100_microvolt_per_K": {"highest_power_factor_over_relaxation_time_1e10_W_per_m_K2_s": {"300 K": 14}, "doping_at_that_power_factor_per_cm3": {"300 K": 8e+20}, "seebeck_coefficient_at_that_power_factor_microvolt_per_K": {"300 K": -100}}, "gap_of_these_bands_eV": 0.58}, "ground_state": {"method": "r²SCAN", "program": "dft", "energy_above_hull_meV_per_atom": 0, "magnetic_order": "none"}, "notes_on_the_results": {"notes": ["The undoped crystal's own electrons and holes change the coefficient by 10 μV/K or more up to 10¹⁸ per cm³ at 600 K and up to 10²⁰ at 900 K, and the second set's often at heavier doping and lower temperature too. Those values, of which some even have their sign reversed, hang on the gap, and on giving electrons and holes the same relaxation time. HSE06 gives these bands a gap of 0.80 eV.", "The bands have a gap of 0.58 eV, against a gap of 0.58 eV without spin–orbit coupling.", "Within 0.3 eV of their bottom, the conduction bands have minima at a point near k = (0, 0, 0.38) (2 valleys) and at M (one valley, shared by 2 bands, 0.12 eV higher). Here k is in the reciprocal axes of the conventional cell. Valleys with a barrier of under 15 meV between them count as one.", "The highest power factor is sought among the dopings of 10¹⁷ to 10²¹ per cm³ that give the coefficient the carriers' own sign, and leave the Fermi level within 0.5 eV of the gap. At 300, 600 and 900 K it is still rising at one of those limits. At 300 K its coefficient is under 100 μV/K in size, so the carriers' own conduction of heat would leave a poor thermoelectric."]}, "run_times": {"this_property": ["r²SCAN+SOC single point with band energies, 4 runs (16 atoms, 5×5×5 k-mesh): from 23 s (bands at 24 k-points) to 61 s (bands at 117 k-points) on 16 vCPUs (AMD EPYC), summing to 2.6 min.", "BoltzTraP2, band interpolation and Boltzmann transport (16 atoms, 12 bands, 204 irreducible k-points): 10 s on 4 vCPUs (AMD EPYC).", "BoltzTraP2, band interpolation and search for valleys (16 atoms, 12 bands, 204 irreducible k-points): 8 s on 4 vCPUs (AMD EPYC).", "Together these used 43 vCPU-minutes."]}}